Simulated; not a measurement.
{"formula": "Bi2Ge2Se5", "space_group": "P-3m1", "property": "refractive index and optical absorption", "method": {"name": "r²SCAN with spin–orbit coupling, by independent particles, with the shift that would give HSE06's gap without the coupling, and without excitons, local fields or phonons", "program": "dft", "known_error": "In our tests it missed 15 measured gaps of compounds of Tl, Pb or Bi by 0.4 eV on average, mostly too low, and eight refractive indices were 4% too high."}, "notes": ["Each transition is smeared by 0.1 eV, which limits how well an onset is placed.", "Local fields would lower the index and the absorption most for light polarised perpendicular to its layers. In our tests on four layered semiconductors, that index less the one within the layers was 0.2 to 0.6 too high, so a large birefringence may be half the real one, and a small one many times too small or of the wrong sign.", "The remaining notes are on the crystal's structure and ground state.", "The ground state's two gaps alone don't show whether spin–orbit coupling has inverted the bands.", "Without spin–orbit coupling, the gap in r²SCAN+rVV10 of a compound of Pb, Bi or Po can be far wider than the real one, as it is in PbTe and Bi₂Te₃.", "With spin–orbit coupling a gap in r²SCAN+rVV10 is usually too narrow, unless the bands are inverted, so it needn't be nearer the real one than the gap without."], "values": {"refractive_index_at_long_wavelengths": 5.27, "electronic_permittivity": 27.8, "refractive_index_at_589_nm": 5.49, "refractive_index_at_589_nm_by_polarisation": {"across c": 5.43, "along c": 5.61}, "birefringence_at_long_wavelengths": 0.389, "birefringence_at_589_nm": 0.181, "abbe_number": null, "onset_of_direct_absorption_at_1_per_μm_eV": 0.58, "onset_above_band_gap_eV": 0.16, "onset_of_direct_absorption_at_10_per_μm_eV": 1.1, "direct_absorption_at_589_nm_per_μm": 59, "efficiency_of_an_ideal_solar_cell_0.5_μm_thick_by_direct_absorption_percent": 9.9}, "structure": {"cell": {"a": 4.06, "c": 16.318}, "sites": [["Bi", "2c", 0, 0, 0.3151], ["Ge", "2d", "1/3", "2/3", 0.0974], ["Se", "1a", 0, 0, 0], ["Se", "2d", "1/3", "2/3", 0.4128], ["Se", "2d", "1/3", "2/3", 0.8072]], "relaxed_in": "r²SCAN+rVV10", "starting_structure": "a calculated one, made by putting other elements into a structure from the Materials Project or the Crystallography Open Database and relaxing it with the learned potential PET-OMat"}, "ground_state": {"method": "r²SCAN+rVV10", "program": "dft", "energy_above_hull_meV_per_atom": 41, "magnetic_order": "none"}, "notes_on_the_results": {"notes": ["Every transition is moved up by 0.16 eV, which without the coupling would make the least direct gap 0.79 eV, as in HSE06. The coupling narrows r²SCAN's least direct gap by 0.37 eV, to 0.25 eV, which the shift makes 0.42 eV. It narrows r²SCAN's band gap by 0.37 eV, and the same change turns the 0.79 eV in HSE06 into 0.42 eV.", "Some polarisation reaches 1 per μm at 0.55 eV, and at 0.83 eV all of them do, a spread of 0.28 eV. By axis, it is first reached at 0.55 eV across c and 0.83 eV along c.", "Up to 7 eV, the mean ε₂, smoothed, has a peak of 36 at 2.3 eV.", "Light of 589 nm lies above the direct gap, so the index there is the real part of a complex one, which we haven't tested and which can change fast with the wavelength. The mean index doesn't rise from 656 nm to 486, where it is 5.51 and 4.51, so it has no Abbe number.", "Sunlight (AM1.5G) offers 66.8 mA/cm² above the band gap of 0.42 eV, of which a film 500 nm thick on a mirror, with no reflection at its front, absorbs 64.0. With only the radiative loss of a perfect absorber with that gap, a film's efficiency would be 9.9%.", "Without the coupling, by the same functional and shift, absorption would reach 1 per μm at 1.14 eV, which is 0.35 eV above its band gap of 0.79 eV; at 589 nm the absorption would be 54 per μm and the index 6.60; a film's efficiency would be 20.7%."]}, "run_times": {"this_property": ["r²SCAN single point, 2 runs (9 atoms): 6 s (72 k-points) and 11 s (225 k-points) on 4 vCPUs (AMD EPYC).", "r²SCAN single point with band energies (9 atoms, 144 k-points, bands at 95 k-points): 9 s on 16 vCPUs (AMD EPYC).", "r²SCAN single point with band energies, 2 runs (9 atoms, 144 k-points): 15 s (bands at 15 k-points) and 16 s (bands at 20 k-points) on 4 vCPUs (AMD EPYC).", "HSE06 single point with band energies (9 atoms, 98 k-points, bands at 5 k-points): 78 s on 16 vCPUs (AMD EPYC).", "r²SCAN+SOC single point with band energies (9 atoms, 98 k-points, with a search for the band edges over many further k-points): 2.3 min on 16 vCPUs (AMD EPYC).", "r²SCAN+SOC ground state and band symmetries (9 atoms, 72 k-points): 33 s on 16 vCPUs (AMD EPYC).", "r²SCAN+SOC single point with independent-particle optics (9 atoms, 225 k-points, 6,075-point k-mesh for the optics, 86 empty bands): 24 min on 32 vCPUs (AMD EPYC).", "r²SCAN single point with independent-particle optics (9 atoms, 225 k-points, 6,075-point k-mesh for the optics, 43 empty bands): 2.5 min on 16 vCPUs (AMD EPYC).", "r²SCAN single point with independent-particle optics (9 atoms, 225 k-points, 43 empty bands): 3.4 min on 4 vCPUs (AMD EPYC).", "Together these used 15 vCPU-hours."]}}